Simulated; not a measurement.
{"formula": "Cu10Co4MnSn5S20", "space_group": "I-4", "property": "magnetic ground state among collinear orders", "method": {"name": "r²SCAN", "program": "dft", "known_error": "On insulators without a U in our tests, it told rightly whether a magnet has a net moment or is an antiferromagnet in 124 of 135, missed measured ordered moments by 0.4 μB on average, and gave an order to 9 of 22 that really have none. Its competing phases and elements may have used any of our builds. Put on one zero, their energies agreed within 0.13 meV per atom in nine of ten, but about one magnetic run in fifty ended in another state."}, "notes": ["The moments are spins alone, and a site's is that within a sphere whose radius is about 0.4 of its atom's shortest bond.", "A label such as Cu1 counts that element's sites, in the structure's order.", "The values with spin–orbit coupling rest on a further run, with no atom moved and the spins started along c. All the others leave it out."], "caution": "Some of these results are doubtful; see the notes after them.", "structure": {"cell": {"a": 5.385, "c": 54.029}, "sites": [["Cu", "2a", 0, 0, 0], ["Cu", "2c", 0, 0.5, 0.25], ["Cu", "4e", 0, 0, 0.2003], ["Cu", "4e", 0, 0, 0.3987], ["Cu", "4f", 0, 0.5, 0.0515], ["Cu", "4f", 0, 0.5, 0.6507], ["Co", "4e", 0, 0, 0.101], ["Co", "4e", 0, 0, 0.2996], ["Mn", "2b", 0, 0, 0.5], ["Sn", "2d", 0, 0.5, 0.75], ["Sn", "4f", 0, 0.5, 0.1507], ["Sn", "4f", 0, 0.5, 0.5514], ["S", "8g", 0.2309, 0.2535, 0.0254], ["S", "8g", 0.2371, 0.7391, 0.2761], ["S", "8g", 0.2369, 0.7392, 0.6768], ["S", "8g", 0.2367, 0.7397, 0.8754], ["S", "8g", 0.2384, 0.7383, 0.0776]], "relaxed_in": "r²SCAN", "starting_structure": "a calculated one from the Materials Project"}, "values": {"magnetic_order": "antiferromagnetic", "kind_of_order_is_decided_in_this_method": true, "net_moment_μB_per_formula_unit": 0.0, "site_moments_μB": {"Cu1": [0.03, -0.03], "Cu3": [0.06, -0.06], "Cu4": [0.06, -0.06], "Co1": [2.25, -2.25], "Co2": [2.25, -2.25], "Mn": [4.13, -4.13], "S2": [0.05, -0.05], "S3": [0.05, -0.05], "S4": [0.05, -0.05], "S5": [0.05, -0.05]}, "with_spin_orbit": {"sizes_of_spin_moments_μB": {"Co": 2.25, "Mn": 4.13}}, "without_it_on_the_same_k_points": {"sizes_of_spin_moments_μB": {"Co": 2.25, "Mn": 4.13}}, "list_of_orders": [{"order": "the ground state's order (spins opposed in none of the Co1–Co1 pairs at 5.39 Å, all of the Co2–Co2 pairs at 6.58 Å, all of the Co1–Co2 pairs at 6.58 Å and all of the Co1–Mn pairs at 6.65 Å)", "energy_meV_per_magnetic_atom": -13.4}, {"order": "spins opposed in none of the Co1–Co1 pairs at 5.39 Å, all of the Co2–Co2 pairs at 6.58 Å, all of the Co1–Co2 pairs at 6.58 Å and half of the Co1–Mn pairs at 6.65 Å", "energy_meV_per_magnetic_atom": -12.4}, {"order": "spins opposed in none of the Co1–Co1 pairs at 5.39 Å, none of the Co2–Co2 pairs at 6.58 Å, all of the Co1–Co2 pairs at 6.58 Å and all of the Co1–Mn pairs at 6.65 Å", "energy_meV_per_magnetic_atom": -11.2}, {"order": "spins opposed in all of the Co1–Co1 pairs at 5.39 Å, half of the Co2–Co2 pairs at 6.58 Å, half of the Co1–Co2 pairs at 6.58 Å and half of the Co1–Mn pairs at 6.65 Å", "energy_meV_per_magnetic_atom": -9.9}, {"order": "Co opposed to Mn (spins opposed in none of the Co1–Co1 pairs at 5.39 Å, none of the Co2–Co2 pairs at 6.58 Å, none of the Co1–Co2 pairs at 6.58 Å and all of the Co1–Mn pairs at 6.65 Å)", "energy_meV_per_magnetic_atom": -4.3}, {"order": "parallel spins", "energy_meV_per_magnetic_atom": 0}]}, "ground_state": {"method": "r²SCAN", "program": "dft", "energy_above_hull_meV_per_atom": 0}, "notes_on_the_results": {"notes": ["By their coarse meshes of k-points, the list's energies can be several meV off.", "Spins are parallel out to 5.39 Å, and opposed in all of the Co2–Co2 pairs at 6.58 Å and in all of the Co1–Co2 pairs at 6.58 Å. The spins form alternating (001) layers, 5.5 Å apart.", "This is the lowest state found from 17 collinear starts. The list's distances and energies, per Co or Mn atom, are from rougher runs with fewer k-points, on the structure relaxed from parallel spins. With the full k-points, and relaxed only where that promised a gain, this state lies 13.3 meV per Co or Mn atom below parallel spins. Relaxing this order promised next to no gain, so its structure is the one to which the parallel start relaxed. The list leaves out further states, from −10.9 up.", "Without a U, the gap in r²SCAN of a compound with moments on an open d shell can be several times too narrow."]}}